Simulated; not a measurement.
{"formula": "Ag2MgF4", "space_group": "I4/mmm", "property": "orbital make-up of the electronic states", "method": {"name": "r²SCAN, with Löwdin's projections of the states", "program": "our DFT code", "known_error": "In our tests on 61 crystals, our DFT code and VASP agreed within 0.05 eV on a centre and 1 point on a share nine times in ten, but another choice of orbitals often changes a share by 10 to 60% of itself, and typically moves a centre by 0.1 eV, or by 0.3 for an early metal's d and 0.7 for a metal's p."}, "notes": ["Our DFT code projects the states on free atoms' orbitals, made orthogonal by Löwdin's method, and our own script averages over energy, so counts and shares are approximate.", "A shell's centre is the mean energy of the middle 80% of its filled states, over all its element's atoms, and its marks are the means around their 10% and 90% points. Its count includes its share of the bonds, so a formally empty shell has one too.", "What a shell has below the lowest energy that is counted, as in the 2s bands of N, O and F, is left out, so its count can be short.", "Energies are from the valence-band top, and states are counted down to −12 eV. A shell may have gaps between its marks, so its centre is a mean and needn't be a level. Weight in a distant band can pull a mark far out, and the centre too.", "The shares of the highest filled and the lowest empty state are means over any states that are degenerate with them. Those within 0.3 eV can differ, since a flatter band nearby can outweigh that state.", "The remaining notes are on the crystal's structure and ground state.", "r²SCAN puts Cu's and Ag's filled d levels too high, so such a compound's gap is typically 1 to 2 eV too narrow, and can close."], "caution": "Some of these results are doubtful; see the notes after them.", "values": {"filled_shells": {"Ag 4d": {"electrons_per_atom": 10.0, "centre_eV": -0.63, "lower_mark_eV": -2.2, "upper_mark_eV": -0.2}, "F 2p": {"electrons_per_atom": 5.8, "centre_eV": -3.5, "lower_mark_eV": -4.9, "upper_mark_eV": -1.6}}, "shares_within_0.3_eV_of_the_valence_band_top_percent": {"Ag 4d": 80, "F 2p": 20, "the rest": 1}, "shares_within_0.3_eV_of_the_conduction_band_bottom_percent": {"F 2p": 5, "Ag 4d": 2, "the rest": 93}, "shares_of_the_highest_filled_state_percent": {"Ag 4d": 79, "F 2p": 20, "the rest": 1}, "shares_of_the_lowest_empty_state_percent": {"F 2p": 3, "Ag 4d": 2, "the rest": 95}}, "structure": {"cell": {"a": 3.872, "c": 12.28}, "sites": [["Ag", "4e", 0, 0, 0.3482], ["Mg", "2a", 0, 0, 0], ["F", "4c", 0, 0.5, 0], ["F", "4e", 0, 0, 0.1616]], "relaxed_in": "r²SCAN", "starting_structure": "a calculated one from the Alexandria database"}, "ground_state": {"method": "r²SCAN", "program": "our DFT code", "energy_above_hull_meV_per_atom": 37, "magnetic_order": "none"}, "notes_on_the_results": {"notes": ["The rest of the states lies in shells that aren't named, such as most elements' outer s, or in no orbital, as between the atoms. At the conduction-band bottom it is so large that the named shells are a poor description. Most metals' empty p shells aren't projected on, so their neighbours' counts and shares take in part of that weight."]}, "run_times": {"this_property": ["Our DFT code, r²SCAN single point with density of states (7 atoms, 7×7×7 k-mesh, 15×15×15 k-mesh for the density of states): 9 s on 16 vCPUs (AMD EPYC)."]}}